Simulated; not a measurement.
{"material": "amorphous Ge₃₇S₃₈Te₂₅", "family": "selector and phase-change alloys", "design": {"base": "Te", "second": "S", "second_percent": 38, "third": "Ge", "third_percent": 37, "fourth": null, "fourth_percent": 0}, "nominal_atomic_percent": {"Ge": 37.0, "S": 38.0, "Te": 25.0}, "method": "One cell of this glass, which learned potentials quenched from the melt and DFT then relaxed. One cell's values scatter about the glass's. The melts were cooled under a load, which was chosen to bring six trial glasses near their measured densities. So fast a quench leaves more disorder than a real glass has, and the composition may really crystallise or unmix. VASP then calculated the cells in r²SCAN+rVV10 at one k-point, without spin. A cell counts as relaxed if no force is over 0.15 eV/Å. A learned potential proposes how the ions follow a strain or a field, and directions in which it slides are pinned. That can leave one cell's modulus a fifth too high. The moduli are Voigt's averages, an upper bound. Neighbours are counted within 0.4 Å of the sum of their covalent radii but not across four-membered rings, and their means are over the atoms. The mean bond length averages each kind of bond's median. The formation energy is from the elements' crystals and molecules, whose runs had their own cutoff and k-meshes, with no correction. The electrons' responses are plain r²SCAN's. The spectrum is of independent electrons on a finer mesh, with the empty bands raised by HSE06's shift. Tauc's line is fitted where α is 100,000 to 400,000 per cm. The index is at 1550 nm, from that spectrum alone. The index leaves out the defects' absorption, below the Tauc gap or under 0.25 eV in r²SCAN. A nearly gapless cell's index can be a fifth from the others'.", "check_against_measurements": {"summary": "Against measurements on chalcogenide films and glasses, this method's mean error, and its root-mean-square error in a change, were: density 3% low and 4% (32 cases, and 1 with no value); Young's modulus 14% low and 20% (32 cases); index 7% high and 11% (18 cases); dielectric constant κ 4% high and 24% (8 cases, and 2 with no value); Tauc gap 22% low and 29% (27 cases). Over amorphous materials of all sorts, they were 1% high and 2% for 50 bond lengths, and 1% high and 13% for 53 coordination numbers. Between like materials the Tauc gap did no better than predicting no change. There were too few cases to judge dielectric constant κ. No formation energy or thermal conductivity was compared.", "properties": {"density": {"bar": "met", "least_change_taken_as_resolved": "10%"}, "Young's modulus": {"bar": "missed, with an error in a change of 20%, against a bar of 13% and 44% for predicting no change", "least_change_taken_as_resolved": "22%"}, "refractive index": {"bar": "missed, with an error in a change of 11%, against a bar of 3.5% and 22% for predicting no change", "least_change_taken_as_resolved": "13%"}, "mean bond length": {"bar": "missed, with an error in a change of 2.7% among films, against a bar of 2% and 22% for predicting no change", "least_change_taken_as_resolved": "4%"}, "mean coordination number": {"bar": "missed, with an error in a change of 13% (15% among films), against a bar of 10% and 69% for predicting no change", "least_change_taken_as_resolved": "17%"}}, "failed": {"Tauc gap, between like materials": "an error in a change of 29%, against a bar of 9% and 24% for predicting no change"}}, "atoms_in_the_cell": {"Ge": 37, "S": 38, "Te": 25}, "density_g_per_cm3": 4.133, "youngs_modulus_gpa": 23.729, "mean_coordination": 2.78, "mean_bond_length_angstrom": 2.426, "formation_energy_ev_per_atom": -0.137, "bulk_modulus_gpa": 17.341, "shear_modulus_gpa": 9.328, "failures": [], "structure_from_the_learned_potential": {"cubic_cell_side_angstrom": 14.041, "positions_angstrom": {"Ge": [[0.468, 3.724, 7.32], [8.812, 9.599, 9.334], [4.227, 10.523, 5.167], [8.925, 4.341, 5.782], [3.179, 4.494, 0.605], [1.367, 1.753, 4.671], [12.79, 2.72, 9.978], [0.581, 6.193, 0.575], [13.693, 2.344, 1.848], [13.026, 8.471, 12.147], [3.962, 3.333, 6.393], [6.604, 11.334, 4.475], [12.848, 13.47, 3.65], [5.466, 8.447, 1.978], [2.601, 11.288, 8.174], [5.477, 2.273, 1.506], [12.239, 4.654, 7.181], [6.833, 9.149, 6.385], [2.561, 12.522, 11.229], [4.427, 9.899, 9.358], [5.749, 1.284, 8.571], [8.453, 3.356, 12.634], [5.796, 4.689, 3.668], [10.258, 12.46, 5.873], [11.572, 13.727, 11.011], [5.647, 8.144, 10.794], [3.02, 9.364, 12.747], [11.756, 4.969, 12.615], [8.224, 6.876, 3.247], [6.472, 12.598, 0.211], [0.439, 9.766, 10.584], [4.735, 1.096, 11.958], [8.167, 1.016, 6.98], [10.56, 9.515, 4.303], [9.854, 0.626, 13.646], [9.789, 10.776, 2.215], [11.362, 1.892, 5.484]], "S": [[12.921, 6.4, 11.333], [8.796, 12.879, 0.439], [0.673, 11.582, 11.954], [9.501, 2.612, 0.543], [2.937, 12.095, 6.12], [8.885, 2.027, 5.117], [3.599, 1.818, 4.794], [4.317, 11.144, 11.524], [2.258, 8.504, 10.675], [7.636, 2.513, 8.565], [3.876, 2.439, 8.479], [9.667, 5.23, 12.036], [11.322, 4.283, 5.131], [6.231, 0.936, 13.621], [1.007, 13.938, 3.472], [6.982, 10.104, 2.572], [6.126, 0.185, 6.66], [12.483, 12.907, 5.771], [0.458, 3.498, 3.698], [6.089, 7.152, 4.012], [5.959, 4.183, 5.928], [0.127, 8.345, 0.081], [11.069, 3.527, 8.739], [10.076, 10.308, 6.414], [0.545, 1.553, 6.73], [8.24, 4.604, 3.448], [13.068, 0.549, 9.592], [4.629, 7.661, 12.692], [5.721, 13.958, 10.324], [2.766, 0.226, 12.599], [3.166, 2.336, 1.159], [11.744, 1.351, 3.101], [9.854, 7.376, 4.676], [12.563, 2.944, 12.17], [0.664, 3.742, 9.534], [1.653, 4.998, 13.063], [9.669, 13.621, 7.735], [2.445, 13.289, 9.181]], "Te": [[10.873, 8.109, 0.991], [12.454, 7.146, 7.66], [3.001, 9.576, 2.986], [5.298, 13.298, 2.714], [6.732, 11.052, 8.376], [8.255, 7.317, 0.703], [9.271, 1.013, 11.127], [12.523, 11.595, 1.92], [8.097, 7.202, 7.911], [2.388, 6.192, 2.449], [6.121, 6.015, 9.378], [0.168, 10.379, 8.103], [11.108, 11.328, 10.079], [13.199, 9.474, 4.046], [4.222, 8.412, 6.777], [2.341, 5.31, 6.531], [9.1, 13.061, 3.665], [12.378, 4.889, 1.209], [5.739, 4.515, 13.784], [3.326, 11.822, 1.406], [7.77, 9.2, 11.726], [4.561, 3.634, 11.412], [12.316, 13.811, 13.517], [10.955, 9.952, 12.664], [13.883, 7.079, 5.295]]}}, "structure_relaxed_by_dft": {"cubic_cell_side_angstrom": 14.179, "positions_angstrom": {"Ge": [[0.341, 3.886, 7.316], [8.985, 9.551, 9.393], [4.429, 10.749, 5.439], [8.964, 4.297, 5.884], [3.391, 4.522, 0.406], [1.352, 1.894, 4.607], [12.887, 2.77, 10.038], [0.752, 6.265, 0.421], [13.866, 2.376, 1.77], [13.091, 8.542, 12.27], [3.914, 3.403, 6.43], [7.008, 11.179, 4.965], [13.005, 13.689, 3.676], [5.598, 8.68, 2.145], [2.628, 11.381, 8.37], [5.516, 2.067, 1.416], [12.235, 4.788, 7.287], [6.791, 9.125, 6.603], [2.559, 12.591, 11.456], [4.499, 10.04, 9.588], [5.742, 1.225, 8.557], [8.668, 3.338, 12.714], [5.831, 4.841, 3.749], [10.426, 12.626, 5.882], [11.676, 13.846, 11.04], [5.681, 8.205, 10.927], [3.072, 9.383, 12.961], [11.951, 5.01, 12.752], [8.338, 6.987, 3.346], [6.466, 12.735, 0.205], [0.423, 9.862, 10.799], [4.773, 1.034, 11.991], [8.196, 0.979, 6.956], [10.696, 9.66, 4.33], [9.907, 0.536, 13.719], [9.897, 10.967, 2.256], [11.451, 1.895, 5.559]], "S": [[13.094, 6.443, 11.455], [8.83, 12.927, 0.318], [0.688, 11.639, 12.231], [9.624, 2.535, 0.501], [3.011, 12.262, 6.351], [8.905, 2.007, 5.107], [3.577, 1.862, 4.836], [4.342, 11.236, 11.724], [2.232, 8.583, 10.89], [7.639, 2.45, 8.558], [3.866, 2.387, 8.48], [9.822, 5.301, 12.302], [11.348, 4.326, 5.224], [6.34, 0.898, 13.597], [1.036, 14.153, 3.5], [7.022, 10.396, 2.801], [6.157, 0.102, 6.664], [12.636, 13.152, 5.819], [0.584, 3.636, 3.5], [6.213, 7.297, 4.135], [5.912, 4.308, 6.013], [0.128, 8.399, 0.035], [11.131, 3.56, 8.847], [10.294, 10.474, 6.462], [0.316, 1.743, 6.589], [8.299, 4.709, 3.567], [13.162, 0.593, 9.637], [4.695, 7.706, 12.849], [5.7, 14.018, 10.319], [2.853, 0.161, 12.808], [3.242, 2.382, 1.029], [11.909, 1.439, 3.179], [9.96, 7.519, 4.758], [12.708, 2.974, 12.244], [0.628, 3.774, 9.532], [1.806, 5.04, 13.042], [9.721, 13.742, 7.736], [2.342, 13.36, 9.414]], "Te": [[11.021, 8.065, 0.953], [12.263, 7.278, 7.882], [3.227, 9.793, 3.231], [5.207, 13.621, 2.578], [6.847, 11.087, 8.559], [8.325, 7.441, 0.798], [9.342, 0.937, 11.176], [12.69, 11.714, 2.05], [8.057, 7.134, 7.977], [2.666, 6.324, 2.16], [5.835, 6.181, 9.252], [0.154, 10.466, 8.312], [11.227, 11.421, 10.205], [13.34, 9.585, 4.108], [4.214, 8.47, 6.906], [2.262, 5.401, 6.499], [9.224, 13.177, 3.68], [12.685, 4.957, 1.155], [5.922, 4.512, 13.698], [3.286, 11.959, 1.461], [7.953, 9.023, 11.778], [4.786, 3.566, 11.353], [12.373, 13.902, 13.552], [11.044, 10.02, 12.928], [13.819, 7.206, 5.609]]}}, "run_times": ["melt and quench on a learned NEP in LAMMPS, and an anneal on PET-MAD-S 1.6, 6 runs (100 atoms): 903 to 1,289 s each on 4 vCPUs (AMD EPYC).", "r²SCAN+rVV10 relaxation in VASP, 6 runs (100 atoms): 418 to 1,267 s each on 16 vCPUs (AMD EPYC, Intel Xeon).", "r²SCAN response to a field in VASP, 4 runs (100 atoms): 1,614 to 3,331 s each on 16 vCPUs (AMD EPYC, Intel Xeon).", "r²SCAN+rVV10 force constants in VASP, 4 runs (100 atoms): 470 to 855 s each on 16 vCPUs (AMD EPYC, Intel Xeon).", "r²SCAN+rVV10 elastic constants in VASP, 6 runs (100 atoms): 928 to 1,138 s each on 16 vCPUs (AMD EPYC, Intel Xeon).", "HSE06 levels in VASP, 4 runs (100 atoms): 163 to 200 s each on 16 vCPUs (AMD EPYC, Intel Xeon).", "r²SCAN optical spectrum in VASP, 4 runs (100 atoms): 415 to 854 s each on 16 vCPUs (AMD EPYC, Intel Xeon)."]}